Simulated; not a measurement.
{"series": "Core levels of the products of the adsorption of the methylsilanes on bare monoclinic HfO₂(001)", "what_changes": "the number of methyl groups", "about": "These values are gathered from the members' own records, and the series may have further members that aren't given here. A pair of members is compared in the methods that have both. The methods disagree on it if two put it in opposite orders, each by more than any stated margin, and it's otherwise too close to tell if one is within that margin. Signs are counted likewise. A percentage is null where the mean size is within the margin. Agreement between methods doesn't show that they're right.", "quantities": [{"quantity": "Si 2p3/2 binding energy from the clean face's vacuum level, in eV", "methods_and_checks": ["Plane-wave PAW DFT in VASP 6.6.1, as the difference of total energies with and without a core hole, corrected on a surface for the hole's periodic images. Each functional takes the same structure, which r²SCAN+rVV10 in our DFT code relaxed, mostly from a learned potential's proposal. Each element's binding energies are tied to one measured line, so the functionals' agreement on their size shows little, and it's their changes between members that test them. The runs have a frozen core, and on our test molecules r²SCAN's 2p shifts of Al, Si, P and S were on average 6 to 7% larger than all-electron PySCF's, by up to 0.6 eV, and some metals' were off by as large a share or more. A small shift whose initial- and final-state parts nearly cancel can be off by a larger one. A member with unlike atoms of an element gives the sort that its note names. Unless the quantity names an element, that atom can be of another element from one member to the next, as the one that binds comes first. Outside metals each face has its own zero, its vacuum level, so a change of binding energy between faces includes that of their potentials, and spectra wouldn't show it as it stands. Members can differ in their site and coverage, and their own records have the known errors."], "members": [{"member": "SiH4", "note": "2p3/2 of Si in SiH3, bonded to 3 H, and to O of the surface; its sort is unchecked against measurements", "r²SCAN": 107.55, "HSE06": 107.62, "PBEsol": 107.42}, {"member": "SiHMe3", "note": "2p3/2 of Si in C3H9Si, bonded to 3 C, and to O of the surface; its sort is unchecked against measurements", "r²SCAN": 106.56, "HSE06": 106.6, "PBEsol": 106.5}], "agreement": {"margin": 0.1, "all methods": {"on_each_member's_sign": {"agree": 2, "disagree": 0}, "on_each_pair's_order": {"agree": 1, "disagree": 0}}, "HSE06 against r²SCAN": {"on_each_member's_sign": {"agree": 2, "disagree": 0}, "on_each_pair's_order": {"agree": 1, "disagree": 0}, "mean_difference": 0.055, "mean_absolute_difference_as_percent_of_the_mean_size": 0.1, "mean_absolute_difference_in_changes_between_members_as_percent_of_their_mean_size": 3.0}, "PBEsol against r²SCAN": {"on_each_member's_sign": {"agree": 2, "disagree": 0}, "on_each_pair's_order": {"agree": 1, "disagree": 0}, "mean_difference": -0.095, "mean_absolute_difference_as_percent_of_the_mean_size": 0.1, "mean_absolute_difference_in_changes_between_members_as_percent_of_their_mean_size": 7.1}}}, {"quantity": "shift of the named atom's line from the free molecule's, in eV", "methods_and_checks": ["Plane-wave PAW DFT in VASP 6.6.1, as the difference of total energies with and without a core hole, corrected on a surface for the hole's periodic images. Each functional takes the same structure, which r²SCAN+rVV10 in our DFT code relaxed, mostly from a learned potential's proposal. Each element's binding energies are tied to one measured line, so the functionals' agreement on their size shows little, and it's their changes between members that test them. The runs have a frozen core, and on our test molecules r²SCAN's 2p shifts of Al, Si, P and S were on average 6 to 7% larger than all-electron PySCF's, by up to 0.6 eV, and some metals' were off by as large a share or more. A small shift whose initial- and final-state parts nearly cancel can be off by a larger one. A member with unlike atoms of an element gives the sort that its note names. Unless the quantity names an element, that atom can be of another element from one member to the next, as the one that binds comes first. Outside metals each face has its own zero, its vacuum level, so a change of binding energy between faces includes that of their potentials, and spectra wouldn't show it as it stands. Members can differ in their site and coverage, and their own records have the known errors."], "members": [{"member": "SiH4", "note": "2p3/2 of Si in SiH3, bonded to 3 H, and to O of the surface; counted from free SiH4's Si bonded to 4 H; its sort is unchecked against measurements", "r²SCAN": 0.45, "HSE06": 0.52, "PBEsol": 0.32}, {"member": "SiHMe3", "note": "2p3/2 of Si in C3H9Si, bonded to 3 C, and to O of the surface; counted from free SiHMe3's Si bonded to H and 3 C; its sort is unchecked against measurements", "r²SCAN": 0.59, "HSE06": 0.61, "PBEsol": 0.51}], "agreement": {"margin": 0.1, "all methods": {"on_each_member's_sign": {"agree": 2, "disagree": 0}, "on_each_pair's_order": {"agree": 0, "disagree": 0, "too_close_to_tell": 1}}, "HSE06 against r²SCAN": {"on_each_member's_sign": {"agree": 2, "disagree": 0}, "on_each_pair's_order": {"agree": 0, "disagree": 0, "too_close_to_tell": 1}, "mean_difference": 0.045, "mean_absolute_difference_as_percent_of_the_mean_size": 8.7, "mean_absolute_difference_in_changes_between_members_as_percent_of_their_mean_size": 35.7}, "PBEsol against r²SCAN": {"on_each_member's_sign": {"agree": 2, "disagree": 0}, "on_each_pair's_order": {"agree": 1, "disagree": 0}, "mean_difference": -0.105, "mean_absolute_difference_as_percent_of_the_mean_size": 20.2, "mean_absolute_difference_in_changes_between_members_as_percent_of_their_mean_size": 35.7}}}, {"quantity": "shift from the substrate's own line, of a surface atom that the species has changed, in eV", "methods_and_checks": ["Plane-wave PAW DFT in VASP 6.6.1, as the difference of total energies with and without a core hole, corrected on a surface for the hole's periodic images. Each functional takes the same structure, which r²SCAN+rVV10 in our DFT code relaxed, mostly from a learned potential's proposal. Each element's binding energies are tied to one measured line, so the functionals' agreement on their size shows little, and it's their changes between members that test them. The runs have a frozen core, and on our test molecules r²SCAN's 2p shifts of Al, Si, P and S were on average 6 to 7% larger than all-electron PySCF's, by up to 0.6 eV, and some metals' were off by as large a share or more. A small shift whose initial- and final-state parts nearly cancel can be off by a larger one. A member with unlike atoms of an element gives the sort that its note names. Unless the quantity names an element, that atom can be of another element from one member to the next, as the one that binds comes first. Outside metals each face has its own zero, its vacuum level, so a change of binding energy between faces includes that of their potentials, and spectra wouldn't show it as it stands. Members can differ in their site and coverage, and their own records have the known errors."], "members": [{"member": "SiH4", "note": "1s of surface O bonded to 2 Hf, and to Si of the species; its sort is unchecked against measurements", "r²SCAN": 1.44, "HSE06": 1.43, "PBEsol": 1.33}, {"member": "SiHMe3", "note": "1s of surface O bonded to 2 Hf, and to Si of the species; its sort is unchecked against measurements", "r²SCAN": 0.93, "HSE06": 0.91, "PBEsol": 0.84}], "agreement": {"margin": 0.1, "all methods": {"on_each_member's_sign": {"agree": 2, "disagree": 0}, "on_each_pair's_order": {"agree": 1, "disagree": 0}}, "HSE06 against r²SCAN": {"on_each_member's_sign": {"agree": 2, "disagree": 0}, "on_each_pair's_order": {"agree": 1, "disagree": 0}, "mean_difference": -0.015, "mean_absolute_difference_as_percent_of_the_mean_size": 1.3, "mean_absolute_difference_in_changes_between_members_as_percent_of_their_mean_size": 2.0}, "PBEsol against r²SCAN": {"on_each_member's_sign": {"agree": 2, "disagree": 0}, "on_each_pair's_order": {"agree": 1, "disagree": 0}, "mean_difference": -0.1, "mean_absolute_difference_as_percent_of_the_mean_size": 8.4, "mean_absolute_difference_in_changes_between_members_as_percent_of_their_mean_size": 3.9}}}]}